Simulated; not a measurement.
{"subject": "Diffusion of one Nb adatom at a B step (with a triangular microfacet) of Mg(0001)", "series": ["Adatoms at a B step (with a triangular microfacet) of Mg(0001), in which the adatom changes", "Nb adatoms at a B step (with a triangular microfacet) of metals' close-packed faces, in which the substrate's metal changes"], "substrate": "The cell has Mg₁₀₈ and one adatom, in 9.53 × 22.60 Å at 90°, and is 26.6 Å high. It was cut from the hcp crystal (a = 3.177 Å in r²SCAN+rVV10, and r²SCAN+rVV10's c/a of 1.618), with close-packed rows along x, and its lowest 54 atoms are held. The slab is the vicinal (1 0 -1 8) face, whose straight steps have no kinks and lie only four or five rows apart. The clean slab was relaxed in each semilocal method, also from one random shake, which found nothing lower by over 0.02 eV. No other reconstruction was tried, whatever the real face does.", "method": {"r²SCAN+rVV10": "Plane-wave PAW in the DFT code, with a cutoff of 450 eV (the middle of a smooth one), 4 × 2 k-points shifted off Γ, Gaussian smearing of 0.15 eV extrapolated to zero, and a dipole correction. Spin is collinear, with a free moment. Each site and saddle is converged to 0.03 eV/Å on DFT's own forces, and each saddle's DFT curvature along its path is negative or nearly zero, unless a doubt says otherwise. Forces had an SCF tolerance of 1e-6 eV an atom, which is looser than the default. Each energy had the default, and the program's search for lower electronic states. Its search took in a site that another search had found, and that proved lower in this method.", "PBEsol": "Converged in the same way at its own lattice constant (-0.0%), with a cutoff of 420 eV. r²SCAN+rVV10's points didn't give its barriers, so it had a search of its own, from those paths.", "RPBE": "Converged in the same way at its own lattice constant (+1.7%), with a cutoff of 420 eV. r²SCAN+rVV10's points didn't give its barriers, so it had a search of its own, from those paths.", "search": "The learned potential PET-MAD-S v1.6.0 and then PET-OMat-S v1.0.0, corrected to this case's 50 r²SCAN+rVV10 points, proposed the structures. From 23 unlike places it found 5 sites and traced 6 paths between sites, and 3 exchanges with one surface atom, of which DFT followed the lowest if it came within about 0.6 eV of the hops. Every energy here is DFT's, but which sites a saddle joins, and the stability of each point in other directions, rest on that corrected potential.", "left_out": "The energies have no zero-point or thermal part, and no spin–orbit coupling. The cell is neutral, and the surface has no defects but those named."}, "known_errors": ["Against 5 measured barriers along steps, r²SCAN+rVV10's median error is 35% (0.27 eV), and against 10 measured Ehrlich–Schwoebel barriers it is 0.15 eV (120% of their mean size), with 0.68 eV the worst. PBEsol's are 39% and 136%, and RPBE's 30% and 98%. Always guessing the median measured value would err by 18% and 0.05 eV (44%), so both miss our marks. It was noticed afterwards that one measured descent probably counts from a trap at the step's brink. Counted so, r²SCAN+rVV10's median error falls to 0.10 eV (85%), which still misses. Real steps have kinks, at which descent can be easier. On flat faces, mostly of metals, r²SCAN+rVV10's barriers have a median error of 26% against 87 measurements, which misses our mark of 20%.", "Against 26 measured adsorption energies of metal atoms, nearly all on metals, r²SCAN+rVV10's median error is 26% (0.53 eV; always guessing the measured median gives 15%), and it binds too strongly in 21. That misses our mark of 10%.", "A harder search from other starts, begun on another potential, was made for 7 random cases of this sort (1 slower one had not ended, and may do worse). It changed none of 27 barriers by over 0.03 eV, and 1 more had a value in only one of the searches. Rearranged structures are only met by chance, and it met one over 0.1 eV below the usual search's lowest in none of those cases.", "In 4 random cases at steps, one more layer with a finer k-mesh and more vacuum changed barriers by a mean of 0.02 eV (4% of their mean size) and at most 0.05 eV, and adsorption energies by a mean of 0.01 eV (1% or less of their mean size) and at most 0.01 eV. It changed one case's Ehrlich–Schwoebel barriers by more, from +0.09 to -0.06 eV by a hop, and from -0.07 to -0.16 by exchange. Wider terraces weren't tried. "], "meanings": "An adsorption energy is from the clean slab and the free atom, and is negative where the atom binds. The terrace's hop runs along the step, between the first and second rows behind the edge's own. A barrier for descending counts from the lowest site at the brink, or from the terrace's if the brink has none. An Ehrlich–Schwoebel barrier is the descent's saddle less that of the terrace's hop. In an exchange the adatom takes the place of an atom of the edge, and pushes it out to the step's foot. Exchange on the terrace and along the foot isn't covered, though on some (100) faces it is the terrace's easier move. Here the descents count from the brink in r²SCAN+rVV10 and RPBE, but from the terrace in PBEsol, so those barriers aren't like for like.", "doubts": ["Some of these results are doubtful; see the notes after them."], "energies_eV": {"barrier for hopping on the terrace": {"PBEsol": 0.072, "RPBE": 0.07}, "barrier for hopping along the step's foot": {"r²SCAN+rVV10": 0.085, "PBEsol": 0.061, "RPBE": 0.119}, "barrier for descending by a hop": {"r²SCAN+rVV10": 0.816, "PBEsol": 0.78, "RPBE": 0.744}, "Ehrlich–Schwoebel barrier, by a hop": {"r²SCAN+rVV10": 0.649, "PBEsol": 0.708, "RPBE": 0.561}, "barrier for descending by exchange": {"r²SCAN+rVV10": 0.008, "PBEsol": 0.004, "RPBE": 0.002}, "Ehrlich–Schwoebel barrier, by exchange": {"r²SCAN+rVV10": -0.159, "PBEsol": -0.068, "RPBE": -0.18}, "energy at the step's foot, from the terrace": {"PBEsol": -1.068, "RPBE": -0.88}, "adsorption energy at the step's foot": {"r²SCAN+rVV10": -3.511, "PBEsol": -3.983, "RPBE": -3.229}, "adsorption energy in the rearranged structure": {"r²SCAN+rVV10": -4.476}}, "not_found": ["The barrier for hopping on the terrace isn't given in r²SCAN+rVV10, as its search lost a lower site.", "The energy at the step's foot from the terrace isn't given in r²SCAN+rVV10, as its search lost a lower site."], "agreement_between_methods": ["The barrier for hopping along the step's foot spans 0.058 eV among these 3 methods, or 66% of their mean size.", "The adsorption energy at the step's foot spans 0.754 eV among these 3 methods, or 21% of their mean size.", "Of descent by a hop and descent by exchange, descent by exchange is lower in r²SCAN+rVV10, PBEsol and RPBE.", "They agree on the sign of each energy that more than one of them gives."], "rates_per_second": {"about": "At 25, 100, 250 and 400 °C, for crossing one copy of that saddle from the site that its barrier counts from, by transition-state theory with no tunnelling or recrossing. Every method takes r²SCAN+rVV10's prefactors, which treat the adatom alone, on a held slab, as a quantum harmonic oscillator. The prefactors haven't been checked against measurements, and an error of 0.1 eV in a barrier changes a rate 49-fold at 25 °C and 5.6-fold at 400 °C.", "hopping on the terrace": {"prefactor": "1.5e12, 1.5e12, 1.5e12, 1.5e12 (from vibrations of 1.2, 2.3 and 3.6 THz at the site, and 1.9 and 3.6 THz across the saddle)", "note": "The barrier is under 3 kT from 25 °C in PBEsol and RPBE. The motion is then no longer by separate hops, and the rate is only a scale.", "PBEsol": "9.3e10, 1.6e11, 3.1e11, 4.4e11", "RPBE": "1.0e11, 1.7e11, 3.2e11, 4.6e11", "fastest_over_slowest": "1.1, 1.1, 1, 1"}, "hopping along the step's foot": {"prefactor": "1.6e12, 1.6e12, 1.6e12, 1.6e12 (from vibrations of 1.8, 3.2 and 3.4 THz at the site, and 3.3 and 3.7 THz across the saddle)", "note": "The barrier is under 3 kT from 25 °C in PBEsol, and from 100 °C in r²SCAN+rVV10, and from 250 °C in RPBE. The motion is then no longer by separate hops, and the rate is only a scale.", "r²SCAN+rVV10": "6.0e10, 1.2e11, 2.5e11, 3.8e11", "PBEsol": "1.5e11, 2.5e11, 4.2e11, 5.7e11", "RPBE": "1.6e10, 4.1e10, 1.2e11, 2.1e11", "fastest_over_slowest": "9.6, 6.1, 3.6, 2.7"}, "descending by a hop": {"prefactor": "2.0e12, 2.0e12, 2.0e12, 2.0e12 (from vibrations of 1.6, 2.5 and 3.6 THz at the site, and 2.3 and 3.2 THz across the saddle)", "r²SCAN+rVV10": "3.2e-2, 1.9e1, 2.7e4, 1.5e6", "PBEsol": "1.3e-1, 5.7e1, 6.0e4, 2.8e6", "RPBE": "5.2e-1, 1.8e2, 1.3e5, 5.3e6", "fastest_over_slowest": "16, 9.4, 4.9, 3.5"}, "descending by exchange": {"prefactor": "1.5e12, 1.5e12, 1.5e12, 1.5e12 (assumed to be that for hopping on the terrace, so these rates may be tenfold off or more)", "note": "The barrier is under 3 kT from 25 °C in r²SCAN+rVV10, PBEsol and RPBE. The motion is then no longer by separate hops, and the rate is only a scale.", "r²SCAN+rVV10": "1.1e12, 1.2e12, 1.3e12, 1.3e12", "PBEsol": "1.3e12, 1.4e12, 1.4e12, 1.4e12", "RPBE": "1.4e12, 1.4e12, 1.5e12, 1.5e12", "fastest_over_slowest": "1.3, 1.2, 1.1, 1.1"}}, "sites_and_saddles_in_r²SCAN+rVV10": {"terrace site": {"nearest_neighbours_A": "2 Mg at 2.80, 1 Mg at 3.17, 1 Mg at 3.21", "distance_beyond_the_edge's_row_A": -4.08, "height_over_the_edge's_row_A": 2.05, "most_displaced_atom_of_the_slab": "Mg, by 0.26 Å", "adatom's_Hirshfeld_moment_muB": 3.8, "cell's_moment_muB": 4.12, "change_in_the_work_function_eV": -0.22, "atoms_around_the_adatom_A": "Nb 0.00 0.00 0.00; Mg -0.91 -0.94 -2.47; Mg 0.88 1.98 -1.77; Mg 2.24 -0.83 -2.08; Mg -2.26 1.71 -1.50; Mg 0.73 -3.54 -2.82"}, "saddle on the terrace, whose barrier isn't given": {"nearest_neighbours_A": "1 Mg at 2.83, 1 Mg at 2.85, 1 Mg at 2.90", "distance_beyond_the_edge's_row_A": -4.4, "height_over_the_edge's_row_A": 2.1, "most_displaced_atom_of_the_slab": "Mg, by 0.17 Å", "adatom's_Hirshfeld_moment_muB": 3.87, "cell's_moment_muB": 4.2, "change_in_the_work_function_eV": -0.22, "adatom's_rough_share_of_the_motion_along_the_path": 0.66, "atoms_around_the_adatom_A": "Nb 0.00 0.00 0.00; Mg -0.17 2.26 -1.71; Mg 1.51 -0.56 -2.35; Mg -1.74 -0.53 -2.27; Mg 2.95 2.06 -1.48; Mg -3.30 2.10 -1.52; Mg -0.12 -3.18 -2.74"}, "site at the brink": {"energy_over_the_terrace_site_eV": -0.133, "nearest_neighbours_A": "1 Mg at 2.80, 1 Mg at 2.81, 1 Mg at 3.12, 1 Mg at 3.16", "distance_beyond_the_edge's_row_A": -1.3, "height_over_the_edge's_row_A": 1.98, "most_displaced_atom_of_the_slab": "Mg, by 0.40 Å", "adatom's_Hirshfeld_moment_muB": 3.7, "cell's_moment_muB": 3.84, "change_in_the_work_function_eV": -0.23, "atoms_around_the_adatom_A": "Nb 0.00 0.00 0.00; Mg 0.82 2.10 -1.67; Mg -0.95 -1.03 -2.43; Mg 2.19 -0.84 -2.05; Mg -2.26 1.60 -1.52; Mg 3.96 1.72 -1.60; Mg 0.69 0.60 -4.52; Mg 0.68 -3.61 -2.80"}, "saddle of the descent by a hop": {"energy_over_the_terrace_site_eV": 0.684, "nearest_neighbours_A": "2 Mg at 2.81", "distance_beyond_the_edge's_row_A": 1.17, "height_over_the_edge's_row_A": 1.81, "most_displaced_atom_of_the_slab": "Mg, by 0.14 Å", "adatom's_Hirshfeld_moment_muB": 4.23, "cell's_moment_muB": 4.25, "change_in_the_work_function_eV": -0.22, "adatom's_rough_share_of_the_motion_along_the_path": 0.87, "atoms_around_the_adatom_A": "Nb 0.00 0.00 0.00; Mg 1.70 -0.76 -2.10; Mg -1.71 -0.76 -2.10; Mg 0.00 -3.33 -2.50; Mg 0.00 0.82 -4.17; Mg 1.59 3.46 -3.58; Mg -1.60 3.46 -3.58; Mg 4.76 -0.74 -2.05"}, "saddle of the descent by exchange": {"energy_over_the_terrace_site_eV": -0.125, "nearest_neighbours_A": "1 Mg at 2.79, 1 Mg at 2.85, 1 Mg at 3.04, 1 Mg at 3.18", "distance_beyond_the_edge's_row_A": -1.14, "height_over_the_edge's_row_A": 1.88, "most_displaced_atom_of_the_slab": "Mg, by 0.69 Å", "adatom's_Hirshfeld_moment_muB": 3.66, "cell's_moment_muB": 3.81, "change_in_the_work_function_eV": -0.21, "adatom's_rough_share_of_the_motion_along_the_path": 0.32, "atoms_around_the_adatom_A": "Nb 0.00 0.00 0.00; Mg -0.60 2.22 -1.59; Mg 1.16 -1.22 -2.29; Mg -2.00 -1.04 -2.05; Mg 2.43 1.43 -1.47; Mg -3.66 1.52 -1.52"}, "site at the step's foot": {"nearest_neighbours_A": "1 Mg at 2.85, 1 Mg at 2.87, 1 Mg at 2.90, 1 Mg at 3.12, 1 Mg at 3.18, 1 Mg at 3.40", "distance_beyond_the_edge's_row_A": 2.55, "height_over_the_edge's_row_A": -0.37, "most_displaced_atom_of_the_slab": "Mg, by 0.30 Å", "adatom's_Hirshfeld_moment_muB": 3.39, "cell's_moment_muB": 3.79, "change_in_the_work_function_eV": -0.05, "atoms_around_the_adatom_A": "Nb 0.00 0.00 0.00; Mg -0.95 1.75 -2.04; Mg 0.69 -1.07 -2.57; Mg -0.93 -2.75 -0.12; Mg 2.21 1.49 -1.62; Mg 2.14 -2.35 -0.18; Mg -2.37 -0.97 -2.24"}, "saddle along the step's foot": {"energy_over_the_terrace_site_eV": -0.907, "nearest_neighbours_A": "1 Mg at 2.77, 1 Mg at 2.82, 1 Mg at 2.99, 1 Mg at 3.00", "distance_beyond_the_edge's_row_A": 2.5, "height_over_the_edge's_row_A": -0.46, "most_displaced_atom_of_the_slab": "Mg, by 0.45 Å", "adatom's_Hirshfeld_moment_muB": 3.34, "cell's_moment_muB": 3.71, "change_in_the_work_function_eV": -0.03, "adatom's_rough_share_of_the_motion_along_the_path": 0.75, "atoms_around_the_adatom_A": "Nb 0.00 0.00 0.00; Mg 0.00 1.83 -2.08; Mg 0.00 -2.82 -0.05; Mg -1.52 -1.01 -2.38; Mg 1.52 -1.01 -2.37; Mg -3.05 1.45 -1.40; Mg 3.06 1.46 -1.39; Mg -3.03 -2.27 -0.06; Mg 3.03 -2.27 -0.06"}, "rearranged structure": {"energy_over_the_terrace_site_eV": -1.958, "nearest_neighbours_A": "1 Mg at 2.66, 3 Mg at 2.92, 2 Mg at 2.96, 2 Mg at 3.05, 2 Mg at 3.13", "distance_beyond_the_edge's_row_A": -2.72, "height_over_the_edge's_row_A": -0.36, "most_displaced_atom_of_the_slab": "Mg, by 2.25 Å, with its neighbours 1 Nb at 2.66 Å", "adatom's_Hirshfeld_moment_muB": 1.62, "cell's_moment_muB": 2.1, "change_in_the_work_function_eV": -0.25, "atoms_around_the_adatom_A": "Nb 0.00 0.00 0.00; Mg 0.00 -0.69 2.57; Mg 0.00 -1.30 -2.61; Mg 1.62 1.41 -1.98; Mg -1.62 1.41 -1.98; Mg -1.56 2.32 0.97; Mg 1.56 2.32 0.97; Mg 1.50 -2.65 -0.13; Mg -1.50 -2.65 -0.13; Mg 3.10 -0.14 0.46; Mg -3.10 -0.14 0.46; Mg 0.00 4.02 -1.21"}}, "clean_surface": {"work_function_eV": {"r²SCAN+rVV10": 3.8, "PBEsol": 3.73, "RPBE": 3.61}}, "free_atom": {"moment_muB": {"r²SCAN+rVV10": 5.0, "PBEsol": 5.0, "RPBE": 5.0}, "has_fractional_occupations_in": ["PBEsol"]}, "notes_on_the_results": {"doubts": ["The search met a structure in which the atom has gone beneath the surface, or displaced or reacted with its atoms, and which is 0.97 eV lower in r²SCAN+rVV10, 1.55 eV lower in PBEsol and 1.18 eV lower in RPBE. So any barriers are those of a metastable adatom, and the barrier to that structure, which wasn't calculated, may be lower."]}, "run_times": ["r²SCAN+rVV10 relaxation of a bulk metal in the DFT code (2 atoms): 15 s on 8 vCPUs (AMD EPYC).", "r²SCAN+rVV10 relaxation of a clean slab (108 atoms): 522 s on 16 vCPUs (AMD EPYC).", "search for sites and paths on the learned potential PET-MAD-S v1.6.0 (109 atoms): 427 s on 8 vCPUs (Intel Xeon).", "r²SCAN+rVV10 single points that steer the search in the DFT code, 12 runs (109 atoms): 15 to 32 s each on one H100.", "search for sites and paths on the learned potential PET-OMat-S v1.0.0, corrected to the DFT points so far, 12 runs (109 atoms): 191 to 695 s each on 8 vCPUs (AMD EPYC, Intel Xeon).", "r²SCAN+rVV10 points that settle a minimum, and its search for lower states, in the DFT code, 5 runs (109 atoms): 35 to 59 s each on one H100.", "r²SCAN+rVV10 points that settle a saddle, and its search for lower states, in the DFT code, 8 runs (109 atoms): 49 to 88 s each on one H100.", "r²SCAN+rVV10 single point of a clean slab, with the search for lower states, in the DFT code (108 atoms): 567 s on 16 vCPUs (Intel Xeon).", "r²SCAN+rVV10 states of a free atom in the DFT code (1 atoms): 89 s on 8 vCPUs (AMD EPYC).", "r²SCAN+rVV10 single points for the adatom's vibrations in the DFT code, 6 runs (109 atoms): 43 to 57 s each on one H100.", "PBEsol relaxation of a bulk metal in the DFT code (2 atoms): 7 s on 8 vCPUs (AMD EPYC).", "PBEsol relaxation of a clean slab, 2 runs (108 atoms): 67 to 362 s each on 16 vCPUs (AMD EPYC 9755, Intel Xeon Platinum 8488C).", "PBEsol single point of a clean slab, with the search for lower states, in the DFT code (108 atoms): 469 s on 16 vCPUs (AMD EPYC 9755).", "PBEsol states of a free atom in the DFT code (1 atoms): 28 s on 8 vCPUs (AMD EPYC).", "PBEsol points that settle a minimum, and its search for lower states, in the DFT code, 5 runs (109 atoms): 29 to 55 s each on one H100.", "PBEsol points that settle a saddle, and its search for lower states, in the DFT code, 8 runs (109 atoms): 37 to 76 s each on one H100.", "PBEsol single points that steer the search in the DFT code, 2 runs (109 atoms): 17 s each on one H100.", "RPBE relaxation of a bulk metal in the DFT code (2 atoms): 7 s on 8 vCPUs (AMD EPYC).", "RPBE relaxation of a clean slab, 2 runs (108 atoms): 47 to 486 s each on 16 vCPUs (AMD EPYC 9755, Intel Xeon Platinum 8488C).", "RPBE single point of a clean slab, with the search for lower states, in the DFT code (108 atoms): 495 s on 16 vCPUs (AMD EPYC 9755).", "RPBE states of a free atom in the DFT code (1 atoms): 17 s on 8 vCPUs (AMD EPYC).", "RPBE points that settle a minimum, and its search for lower states, in the DFT code, 5 runs (109 atoms): 29 to 57 s each on one H100.", "RPBE points that settle a saddle, and its search for lower states, in the DFT code, 8 runs (109 atoms): 32 to 81 s each on one H100.", "RPBE single points that steer the search in the DFT code, 3 runs (109 atoms): 16 to 22 s each on one H100."]}